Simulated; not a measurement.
{"formula": "BeSiSb2", "space_group": "I-42d", "property": "lattice thermal conductivity", "of": {"temperature_K": 600}, "method": {"name": "the phonons' Boltzmann equation with three-phonon, four-phonon and isotope scattering, and wave-like tunnelling between branches, on forces from r²SCAN+rVV10", "program": "The DFT code, phono3py 4.13 and FourPhonon 1.3, with our own scripts for the force constants", "known_error": "In our test of r²SCAN near 300 K on 44 crystals that are bonded in three dimensions, it lay typically 13% above single crystals' measured values and 50% above polycrystals', and one in ten was off by a factor of 2."}, "notes": ["The conductivity is a mean over directions, for the perfect lattice as it is at 0 K, whether or not that survives to this temperature.", "The force constants were fitted to the forces in 140 randomly displaced supercells, with Born charges found by perturbation theory with r²SCAN.", "The strongest bonds set the cubic forces' share, which says little of a loosely held atom.", "The carriers' medians are weighted by the heat that each mode carries, and that of the free path needn't be the product of the other two. These medians follow whichever modes still carry the heat, so more scattering can raise them.", "Branches are counted from the lowest at each wavevector.", "The phonons' mesh has 1,210 wavevectors, and a listed mode's share of the heat is that of all its equivalent wavevectors together. The modes nearest Γ also stand for the longer waves that the mesh misses, so their shares, and those of the lowest frequencies, depend on the mesh. The four-phonon rates are sampled at random, so the lifetime and share of a mode that is scattered mostly that way can be far off.", "Tunnelling between branches is in the conductivity, and is left out of the shares of the heat and of the medians.", "The grains' walls are taken to scatter every phonon. The values by axis within one grain include tunnelling.", "The crystal is taken as perfectly ordered, and any mixing of its elements on one kind of site, as in a solid solution, would usually lower the conductivity, and greatly if their masses differ widely.", "Wavevectors q are in the reciprocal axes of the conventional cell.", "The values leave out spin–orbit coupling.", "The remaining notes are on the crystal's structure and ground state.", "Without spin–orbit coupling, a narrow gap in r²SCAN+rVV10 of a compound of Sb, Te, Hg or Tl can be too wide as well as too narrow.", "With spin–orbit coupling a gap in r²SCAN+rVV10 is usually too narrow, so it needn't be nearer the real one than the gap without."], "structure": {"cell": {"a": 5.795, "c": 11.588}, "sites": [["Be", "4a", 0, 0, 0], ["Si", "4b", 0, 0, 0.5], ["Sb", "8d", 0.2283, 0.25, 0.125]], "relaxed_in": "r²SCAN+rVV10", "starting_structure": "a calculated one from the Alexandria database"}, "values": {"conductivity_W_per_m_K": 33, "conductivity_by_axis_W_per_m_K": {"a": 33, "b": 33, "c": 31}, "isotopically_pure_conductivity_W_per_m_K": 34, "conductivity_in_100_nm_grains_W_per_m_K": 13, "conductivity_by_axis_within_one_100_nm_grain_W_per_m_K": {"a": 13, "b": 13, "c": 12}, "frequency_below_which_heat_is_carried_in_100_nm_grains_cm-1": {"50%": 85, "90%": 119}, "percent_of_heat_by_the_lowest_three_branches_in_100_nm_grains": 43, "lattice_thermal_diffusivity_mm2_per_s": 20, "isochoric_heat_capacity_MJ_per_m3_K": 1.63, "heat_carriers": {"median_free_path_nm": 140, "median_speed_km_per_s": 2.5, "median_lifetime_ps": 54, "percent_of_heat_capacity_that_carries_half_the_heat": 2.5}, "frequency_below_which_heat_is_carried_cm-1": {"50%": 63, "90%": 109}, "percent_of_heat_by_frequency_cm-1": {"0 to 20": 3, "20 to 40": 24, "40 to 60": 20, "60 to 80": 18, "80 to 100": 19, "100 to 120": 13, "over 120": 4}, "percent_of_heat_by_branch": {"1": 21, "2": 19, "3": 24, "4": 3, "5": 6, "6": 7, "7 to 24": 20}, "modes_that_carry_the_most_heat": [{"branch": 3, "at": "q = (1/11, 0, 0)", "equivalent_wavevectors": 4, "frequency_cm-1": 25, "speed_km_per_s": 4.7, "lifetime_ps": 560, "percent_of_heat": 4.7}, {"branch": 1, "at": "q = (1/11, 0, 1/5)", "equivalent_wavevectors": 8, "frequency_cm-1": 20, "speed_km_per_s": 2.5, "lifetime_ps": 640, "percent_of_heat": 2.9}, {"branch": 3, "at": "q = (0, 0, 1/5)", "equivalent_wavevectors": 2, "frequency_cm-1": 27, "speed_km_per_s": 4.7, "lifetime_ps": 520, "percent_of_heat": 2.5}, {"branch": 3, "at": "q = (1/11, 0, 1/5)", "equivalent_wavevectors": 8, "frequency_cm-1": 39, "speed_km_per_s": 4.8, "lifetime_ps": 130, "percent_of_heat": 2.2}, {"branch": 3, "at": "q = (1/11, 1/11, 1/5)", "equivalent_wavevectors": 8, "frequency_cm-1": 49, "speed_km_per_s": 5.1, "lifetime_ps": 120, "percent_of_heat": 1.8}, {"branch": 3, "at": "q = (1/11, 1/11, 0)", "equivalent_wavevectors": 4, "frequency_cm-1": 38, "speed_km_per_s": 4.9, "lifetime_ps": 180, "percent_of_heat": 1.4}, {"branch": 3, "at": "q = (2/11, 1/11, 1/5)", "equivalent_wavevectors": 16, "frequency_cm-1": 65, "speed_km_per_s": 4.6, "lifetime_ps": 63, "percent_of_heat": 1.4}, {"branch": 1, "at": "q = (1/11, 1/11, 0)", "equivalent_wavevectors": 4, "frequency_cm-1": 18, "speed_km_per_s": 2.5, "lifetime_ps": 630, "percent_of_heat": 1.3}], "heat_capacity_weighted_anharmonic_linewidth_percent_of_frequency": 0.59, "cubic_forces_at_classical_thermal_displacements_percent_of_harmonic": 22, "four_phonon_percent_of_heat_carrying_phonons_scattering": 31, "tunnelling_percent_of_conductivity": 1}, "ground_state": {"method": "r²SCAN+rVV10", "program": "dft", "energy_above_hull_meV_per_atom": 39, "magnetic_order": "none"}, "notes_on_the_results": {"notes": ["The conductivity would be 68% higher without four-phonon scattering, and 2% lower in the relaxation-time approximation. The rise without four-phonon scattering is more than those collisions' share suggests, partly since it rests on modes with little other scattering, which are sampled coarsely.", "Our own correction for the longest sound waves, which phono3py's mesh samples poorly, gives 8% of the conductivity.", "By the fitted force constants, the lowest optical mode at Γ is 82 cm⁻¹, moving the atoms mostly perpendicular to c, with 89% of its kinetic energy on Sb; and the lowest mode of the waves that double the cell, at q = (1/2, 1/2, 0), is 60 cm⁻¹, moving the atoms mostly perpendicular to c, with 88% of its kinetic energy on Sb. A mode can be low because its atoms are heavy, so these shares needn't show which atom is held most loosely.", "A separate calculation of its harmonic spectrum, by frozen waves, found no imaginary mode at its own wavevectors."]}, "run_times": {"this_property": ["Drawing of randomly displaced supercells: 2 s on 4 vCPUs (AMD EPYC).", "r²SCAN+rVV10 single point, 116 runs: from 7 s (32 atoms, 2×2×2 k-mesh) to 18 s (40 atoms, 12 k-points) on 16 vCPUs, summing to 22 min.", "r²SCAN+rVV10 single point, 28 runs (24 atoms): from 18 s (9 k-points) to 25 s (12 k-points) on 4 vCPUs (AMD EPYC), summing to 9.9 min.", "r²SCAN DFPT permittivity and Born charges with their ground state (8 atoms, 147 k-points, 8×8×8 k-mesh for the density and further k-points of its own for the field's response): 83 s on 16 vCPUs (AMD EPYC).", "phono3py and FourPhonon, phonon Boltzmann transport with three-phonon scattering and randomly sampled four-phonon processes, after a fit of force constants to given forces (8 atoms, 1,210 three-phonon q-points): 2.7 min on 16 vCPUs (Intel Xeon).", "Together these used 7.5 vCPU-hours."]}}